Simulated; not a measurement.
{"formula": "CsRb2Br3", "space_group": "P-3m1", "property": "spin–orbit splittings at the band edges", "method": {"name": "r²SCAN with spin–orbit coupling", "program": "dft", "known_error": "In our tests on 11 semiconductors with no atom heavier than tellurium, r²SCAN's split-off energies were typically 5% under the measured ones (in Carrier and Wei, arXiv:cond-mat/0403409), while its gaps are usually too narrow, and its spin splittings have had only one test against measurement (Sakano et al., arXiv:1205.3005)."}, "notes": ["The bands, and so the gap, were made self-consistent with spin–orbit coupling, with no atom moved.", "The crystal has an inversion, which with time reversal keeps every level twofold, so no band's spins are split.", "The remaining notes are on the crystal's structure and ground state.", "The gap of a halide in r²SCAN+rVV10 is typically 25 to 35% too narrow, by our tests."], "caution": "Some of these results are doubtful; see the notes after them.", "values": {"r²SCAN_gap_without_the_coupling_eV": 4.96, "r²SCAN_gap_with_the_coupling_eV": 4.81, "valence_top_at": "Γ", "conduction_bottom_at": "Γ", "valence_spin_splitting_meV": 0, "valence_spin_splitting_coefficient_α_eV_Å": 0, "conduction_spin_splitting_meV": 0, "conduction_spin_splitting_coefficient_α_eV_Å": 0}, "structure": {"cell": {"a": 4.917, "c": 12.129}, "sites": [["Cs", "1a", 0, 0, 0], ["Rb", "2d", "1/3", "2/3", 0.3403], ["Br", "1b", 0, 0, 0.5], ["Br", "2d", "1/3", "2/3", 0.8191]], "relaxed_in": "r²SCAN+rVV10", "starting_structure": "a calculated one from the Open Quantum Materials Database"}, "ground_state": {"method": "r²SCAN+rVV10", "program": "dft", "energy_above_hull_meV_per_atom": 19, "magnetic_order": "none"}, "notes_on_the_results": {"notes": ["Without the coupling, the valence edge at Γ has three levels within 11 meV. With it, the second pair of levels there lies 8.6 meV lower than the first, and the third 289 meV lower. The closest fit to one threefold level has a split-off energy of 285 meV. That doesn't count as a value, since without the coupling another level lies only 265 meV beyond them, and may be among those pairs.", "Without the coupling, the conduction edge isn't a threefold level that lies clear of the other bands, so it gets no split-off energy."]}, "run_times": {"this_property": ["r²SCAN single point, 2 runs (6 atoms): 6 s (50 k-points) and 6 s (144 k-points) on 4 vCPUs (AMD EPYC).", "r²SCAN single point with band energies, 2 runs (6 atoms, 50 k-points): 4 s (bands at 3 k-points) and 11 s (bands at 51 k-points) on 4 vCPUs (AMD EPYC).", "r²SCAN+SOC single point with band energies (6 atoms, 50 k-points, with a search for the band edges over many further k-points): 6 s on 16 vCPUs (AMD EPYC).", "Together these used 3.4 vCPU-minutes."]}}